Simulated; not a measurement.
{"formula": "Rb2BiMoO4(PO4)", "space_group": "Ibca", "property": "Bader charges", "method": {"name": "r²SCAN, with Bader's analysis of the density", "program": "our DFT code", "known_error": "In our tests on over 100 crystals, our DFT code's and VASP's mean charges of an element differed by 0.01 e in the median, and by about 0.3 e at most, in perchlorates, where our DFT code's match a calculation with all the electrons."}, "notes": ["Sites are numbered by element in the order of the structure's list, and are given only where an element's atoms differ by 0.05 e or more.", "A Bader charge is not an oxidation state: in a salt it's usually smaller, and in an alloy it also counts how the atoms share the space.", "Our own script averages the atoms' charges, and gives any maximum of the density on a bond between two like atoms of a non-metal or metalloid to those atoms.", "The values leave out spin–orbit coupling.", "The remaining notes are on the crystal's structure and ground state.", "With spin–orbit coupling a gap in r²SCAN is usually too narrow, so it needn't be nearer the real one than the gap without."], "caution": "The crystal's structure or ground state is in some doubt; see the notes after the results.", "values": {"mean_charges_e": {"Rb": 0.9, "Bi": 2.15, "Mo": 2.69, "P": 3.86, "O": -1.31}, "charges_of_unlike_sites_e": {"O1": -1.06, "O2": -1.53, "O3": -1.11, "O4": -1.54}, "mean_basin_volumes_Å3": {"Rb": 27.0, "Bi": 16.4, "Mo": 11.7, "P": 2.8, "O": 17.5}}, "structure": {"cell": {"a": 7.096, "b": 12.512, "c": 20.505}, "sites": [["Rb", "16f", 0.0352, 0.0829, 0.1572], ["Bi", "8d", 0.25, 0.3313, 0], ["Mo", "8e", 0, 0.25, 0.3371], ["P", "8d", 0.25, 0.0728, 0], ["O", "16f", 0.0604, 0.1397, 0.7885], ["O", "16f", 0.0814, 0.15, 0.0101], ["O", "16f", 0.2012, 0.2175, 0.3859], ["O", "16f", 0.224, 0.0008, 0.5594]], "relaxed_in": "r²SCAN", "starting_structure": "a calculated one from the Materials Project"}, "ground_state": {"method": "r²SCAN", "program": "our DFT code", "energy_above_hull_meV_per_atom": 0, "magnetic_order": "none"}, "notes_on_the_results": {"notes": ["The remaining notes are on the crystal's structure and ground state.", "The ground state's band edges weren't searched for again with spin–orbit coupling, so its gap with that may be too wide.", "Without spin–orbit coupling, a wide gap in r²SCAN of an oxide of Bi is typically within about 10% of the measured edge of absorption."]}, "run_times": {"this_property": ["Our DFT code, r²SCAN single point with Bader charges (52 atoms, 48 k-points): 57 s on 16 vCPUs (Intel Xeon)."]}}